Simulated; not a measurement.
{"formula": "Ba3Ag2", "space_group": "R-3", "property": "plasma frequency and Fermi velocity", "method": {"name": "r²SCAN", "program": "The DFT code and BoltzTraP2 26.3.1", "known_error": "In our tests on 28 metals, its plasma frequencies missed the measured ones by 13% in the median and were mostly too high, most of all in the magnets Fe and FeSn, at 1.7 and 2.6 times the measured."}, "notes": ["BoltzTraP2 interpolated the bands from 1512 irreducible k-points. The sums over the Fermi surface are at 300 K, without spin–orbit coupling. The plasma frequency is Drude's, unscreened. All electrons are taken to have one mean free path λ, which isn't calculated. Correlations that make electrons heavier are left out.", "These are the figures of the magnetic order that is given, and can change much with that order."], "caution": "The crystal's structure or ground state is in some doubt; see the notes after the results.", "values": {"plasma_frequency_eV": 1.69, "rms_fermi_velocity_1e5_m_per_s": 2.15, "resistivity_times_mean_free_path_1e-16_ohm_m2": 40.1, "lowest_plasma_frequency_eV": 1.67, "highest_plasma_frequency_eV": 1.75, "resistivity_times_mean_free_path_along_best_axis_1e-16_ohm_m2": 37.0, "resistivity_times_mean_free_path_along_worst_axis_1e-16_ohm_m2": 41.9, "spin_polarisation_of_current_percent": 5}, "structure": {"cell": {"a": 10.497, "c": 19.448}, "sites": [["Ba", "3a", 0, 0, 0], ["Ba", "6c", 0, 0, 0.2057], ["Ba", "18f", 0.0212, 0.261, 0.5939], ["Ag", "18f", 0.0268, 0.5973, 0.5612]], "relaxed_in": "r²SCAN", "starting_structure": "a calculated one from the Materials Project"}, "ground_state": {"method": "r²SCAN", "program": "dft", "energy_above_hull_meV_per_atom": null, "magnetic_order": "ferromagnetic", "kind_of_order_is_decided_in_this_method": false}, "notes_on_the_results": {"notes": ["The plasma frequency is 1.67 eV in the ab plane and 1.75 along c, with a root mean square of 1.69.", "The resistivity times λ is 41.9 × 10⁻¹⁶ Ω m² in the ab plane and 37.0 along c, with a harmonic mean of 40.1.", "The mean plasma frequency is 1.22 eV for the majority spin and 1.17 eV for the minority spin, which add in squares. In these sums the two spins have 0.55 and 0.43 states per eV and atom, with root-mean-square velocities of 2.07 and 2.25 × 10⁵ m/s. With one relaxation time, the current's spin polarisation is 5%, in favour of the majority spin.", "The remaining notes are on the crystal's structure and ground state.", "The magnetic order is undecided, since a rougher run with opposed spins, which are slight within the atomic spheres, ended near or below parallel spins and wasn't followed up. DFT often gives a metal weak moments that the real one lacks, so this one's may not be real."]}, "run_times": {"this_property": ["r²SCAN single point with band energies, 2 runs (15 atoms, 162 k-points, spin-polarised): 4.0 min (bands at 30 k-points) and 6.5 min (bands at 70 k-points) on 4 vCPUs (Intel Xeon).", "r²SCAN single point with band energies, 9 runs (15 atoms, 162 k-points, spin-polarised): from 2.0 min (bands at 193 k-points) to 30 min (bands at 504 k-points) on 16 vCPUs (Intel Xeon), summing to 63 min.", "BoltzTraP2, band interpolation and Boltzmann transport, 5 runs (15 atoms, 21 bands): from 3 s (30 irreducible k-points) to 23 s (1,512 irreducible k-points) on 4 vCPUs, summing to 43 s.", "Together these used 17 vCPU-hours."]}}